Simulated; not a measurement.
{"property": "migration barrier of a dopant or an impurity", "host": "Ga2O3", "host_structure": "β-phase", "guest": "In", "defect": "interstitial In", "charge": 3, "unpaired_electrons": 0, "choice_of_charge": "A rough first look in r²SCAN tried the charges +3 and +1. This one was taken as the lowest of those over part of the gap. It needn't be the stable one at a given Fermi level.", "definition": "The highest point of the lowest path that was found on which the guest can travel without end in at least one direction, counted from the defect's lowest form (a form is a relaxed local minimum), at a fixed charge and spin. As for diffusion in equilibrium, the path needn't pass through that form, though a guest that starts there has to get out of it first. The guest may take a host atom's site while that atom stays beside it (within 3.3 Å for the lowest form, unless the path has a lower one, and about 4.5 Å on the way, or 0.3 Å more in the larger cell). It leaves out the energy to form the defect, and any trapping at others.", "method": "Plane-wave PAW DFT in our DFT code, on the host's r²SCAN lattice, with the supercell fixed and all atoms free. Forms were relaxed from many starts and joined by climbing-image elastic bands, in r²SCAN at 420 eV, in 90 sites with one mean-value k-point. The search then went on from its low forms and hops in 240 sites with one mean-value k-point. In all it took 235 relaxations and 225 bands in r²SCAN. r²SCAN's barrier is from single points on the deciding structures, at 520 eV with 2×2×2 k-points. HSE06's adds to each of those the change from r²SCAN to HSE06 in the 90-site cell, where both relaxed the forms and the bands. HSE06 had no search of its own. The barrier has no spin polarisation. Single points at 420 eV, with the searches' k-points, then tested the lowest form and the highest saddle against r²SCAN's triplet and, if that lay under 2.5 eV above, against a start with opposite spins. Warnings about magnetism can come from those. A charged cell has a uniform background, and no correction, which would nearly cancel in a barrier. There is no zero-point, thermal, spin–orbit or added dispersion term.", "known_errors": "Against measured barriers of interstitials, r²SCAN missed 13 in covalent semiconductors, mostly silicon, by 0.11 eV on average (at worst 0.75 too low); 5 of H, Li and He in TiO₂, SnO₂ and In₂O₃ by 0.42 eV on average (at worst 1.15 too low); and 10 loosely measured ones, most in nitrides, by 0.43 eV on average (at worst 1.15 too low). HSE06 did about as well. None was of a halogen or in HfO₂, ZrO₂ or Al₂O₃, and a measured barrier can include trapping or be along a harder direction. The search can miss a lower form or path. A second one, with other random starts and twice the effort, moved 3 of 97 barriers by over 0.1 eV. VASP, on the same structures, came within 0.02 eV of 18 r²SCAN barriers of closed-shell defects in hosts with a gap, on average, and 0.11 at worst.", "doubts": ["Some of these results are doubtful; see the notes after them."], "migration_barrier_eV": {"r2SCAN": 0.99, "HSE06": 0.98}, "r2SCAN_barrier_is_for_travel": "along [0 1 0]", "directions": {"about": "These are r²SCAN's as relaxed, and those by extent count from form A. Directions and planes are in the conventional cell, and stand for their equivalents, which together may span more dimensions than one path does. All but the lowest had a lighter search, and so are upper bounds.", "r2SCAN_barriers_by_extent_of_travel_eV": {"along [0 1 0]": 0.98, "within the (1 0 0) plane": 1.23, "in all three dimensions": 1.61}}, "path": {"about": "Structures and energies here are r²SCAN's as relaxed, before the final single points, and energies count from form A. A letter stands for all of a form's copies by symmetry, and a hop may be taken either way. Up to five of the lowest forms are listed, with those on the path. Other atoms than those named may lie well off their sites.", "forms": {"A": {"r2SCAN_energy_eV": 0.0, "is": "In 0.8 Å from a site of Ga, with a displaced Ga atom 2.6 Å from it. Nearest to the guest are 3 O at 1.98 to 2.06 Å and 3 O at 2.32 to 2.44 Å."}, "B": {"r2SCAN_energy_eV": 0.2, "is": "In on a site of Ga, with a displaced Ga atom 3.0 Å from it. Nearest to the guest are 6 O at 2.08 to 2.28 Å."}, "C": {"r2SCAN_energy_eV": 0.21, "is": "In on a site of Ga, with a displaced Ga atom 3.0 Å from it. Nearest to the guest are 6 O at 2.09 to 2.18 Å."}, "D": {"r2SCAN_energy_eV": 0.3, "is": "In on a site of Ga, with a displaced Ga atom 3.0 Å from it. Nearest to the guest are 6 O at 2.04 to 2.30 Å."}, "E": {"r2SCAN_energy_eV": 0.32, "is": "In on a site of Ga, with a displaced Ga atom 3.1 Å from it. Nearest to the guest are 6 O at 2.10 to 2.22 Å."}, "F": {"r2SCAN_energy_eV": 0.54, "is": "In between the sites. Nearest to the guest are 6 O at 2.05 to 2.26 Å."}, "G": {"r2SCAN_energy_eV": 0.68, "is": "In 0.9 Å from a site of Ga, with a displaced Ga atom 2.7 Å from it. Nearest to the guest are 2 O at 1.93 to 1.98 Å and 4 O at 2.29 to 2.36 Å."}, "H": {"r2SCAN_energy_eV": 0.71, "is": "In between the sites. Nearest to the guest are 4 O at 1.98 to 2.03 Å."}, "I": {"r2SCAN_energy_eV": 0.79, "is": "In between the sites. Nearest to the guest are 5 O at 2.01 to 2.28 Å."}}, "hops": [{"hop": 1, "between": ["F", "I"], "largest_moves": "Ga by 1.1 Å and In by 0.6 Å", "r2SCAN_energies_along_it_eV": [0.54, 0.7, 0.98, 0.87, 0.79], "is_the_highest": true}, {"hop": 2, "between": ["G", "I"], "largest_moves": "Ga by 1.0 Å and In by 0.9 Å", "r2SCAN_energies_along_it_eV": [0.68, 0.77, 0.95, 0.88, 0.79]}, {"hop": 3, "between": ["H", "G"], "largest_moves": "Ga by 1.1 Å and In by 0.9 Å", "r2SCAN_energies_along_it_eV": [0.71, 0.81, 0.97, 0.81, 0.68]}], "a_sequence_of_hops_that_repeats": [1, 2, 3, 3, 2, 1], "at_the_highest_saddle": "Nearest to the guest are 5 O at 2.03 to 2.19 Å and 1 O at 2.42 Å.", "r2SCAN_top_of_the_lowest_path_found_that_passes_through_A_as_relaxed_eV": 1.85}, "r2SCAN_as_relaxed_by_sites_in_the_supercell_eV": {"90": 0.94, "240": 0.98, "90, for the larger cell's form and saddle": 1.03}, "structures": {"about": "The cells are the host's r²SCAN ones. The atoms are those within 4.5 Å of the guest, in Å from it, as r²SCAN relaxed them. The saddle needn't lie beside the lowest form.", "space_group": "C2/m (12)", "conventional_cell_ang": [[12.255, 0.0, 0.0], [0.0, 3.039, 0.0], [-1.386, 0.0, 5.64]], "supercell_ang": [[13.641, 0.0, -5.64], [-2.772, 9.117, 11.281], [-2.772, -9.117, 11.281]], "lowest_form": ["In 0.00 0.00 0.00", "O -1.65 0.00 -1.09", "O 0.35 1.74 1.04", "O 0.35 -1.74 1.04", "O 2.31 0.00 0.25", "O 0.94 1.44 -1.73", "O 0.94 -1.45 -1.73", "O -1.76 0.00 1.76", "Ga 2.12 0.00 -1.56", "Ga -1.00 1.61 2.35", "Ga -1.00 -1.62 2.35", "Ga 0.55 3.11 -0.45", "Ga 0.55 -3.11 -0.45", "Ga 2.31 1.54 1.62", "Ga 2.31 -1.55 1.62", "Ga -2.51 1.60 -1.24", "Ga -2.51 -1.61 -1.24", "O 1.90 0.00 2.74", "O -1.35 2.99 -0.87", "O -1.35 -3.00 -0.87", "O -0.61 0.00 -3.76", "Ga 0.35 1.53 -3.53", "Ga 0.35 -1.54 -3.53", "O 2.44 3.00 0.16", "O 2.44 -3.01 0.16", "O -3.69 1.55 0.18", "O -3.69 -1.55 0.18", "Ga -3.75 0.00 1.53", "O -1.98 3.08 1.94", "O -1.98 -3.09 1.94", "O -0.46 1.53 4.05", "O -0.46 -1.53 4.05", "O 3.41 0.00 -2.83", "O -2.91 1.55 -3.00", "O -2.91 -1.56 -3.00"], "highest_saddle": ["In 0.00 0.00 0.00", "O -1.96 -0.34 -0.39", "O -0.39 1.18 1.62", "O 0.78 1.15 -1.57", "O -0.16 -1.70 1.36", "O 2.13 -0.21 0.49", "O 0.77 -1.74 -1.49", "Ga 1.74 -1.98 0.06", "Ga 2.33 1.40 -0.56", "Ga -2.31 1.28 1.04", "Ga -2.15 -1.93 0.90", "Ga -0.41 -0.32 2.99", "Ga 1.10 -0.36 -2.91", "O -1.81 2.65 -0.28", "Ga -2.34 -0.35 -2.23", "O -2.34 -0.38 2.25", "O -0.86 -0.34 -3.37", "O 2.20 2.75 0.62", "O 1.52 -0.33 3.24", "O 2.99 -0.29 -2.35", "O -1.77 -3.39 -0.30", "Ga -0.39 2.70 2.96", "Ga 0.97 2.73 -2.82", "Ga -2.25 2.69 -2.06", "Ga 4.08 -0.36 0.99", "O -3.26 1.19 -2.41", "O 2.18 -3.58 0.64", "O -2.34 2.76 2.31", "O -4.10 1.18 0.54", "Ga 1.09 4.18 0.25", "O -0.77 1.18 4.14", "O -0.90 2.65 -3.37", "O 4.23 1.17 -0.35", "O 1.19 1.18 -4.14", "O 4.04 -1.88 -0.28", "O -3.25 -1.90 -2.41", "O -0.24 4.19 1.54", "O 0.70 4.15 -1.55", "O -4.03 -1.89 0.53", "O 2.94 2.56 -2.21", "Ga 1.00 -3.41 -2.74", "Ga 2.50 1.18 3.54"]}, "notes_on_the_results": {"doubts": ["In r²SCAN a form with the displaced host atom further from the guest, or the host further rearranged, lies up to 0.2 eV below the lowest compact form. It isn't the zero here, so the barrier may be too low by that much, or the defect may break up before it travels."]}, "warnings_in_any_run_including_those_set_aside": {"cutoff_below_recommended": "The cutoff of 420 eV is below the recommended 500 eV.", "neb_end_point": "The first end point is at least 0.003 eV higher than another geometry on the same side of the energy maximum, so the barrier from this end point is underestimated.", "lost_moment": "An atom or the cell lost its initial magnetic moment."}, "run_times": ["a first look at one charge, with several r²SCAN relaxations side by side, in our DFT code (91 atoms): 194 s on 16 vCPUs (AMD EPYC).", "a stretch of the search, which is many r²SCAN relaxations and elastic bands, in our DFT code, 6 runs (91 to 241 atoms): 1,733 to 6,452 s each on 16 vCPUs (AMD EPYC).", "r²SCAN single point, in our DFT code, 2 runs (91 atoms): 16 to 19 s each on 16 vCPUs (AMD EPYC).", "r²SCAN single point, at the higher cutoff and on the finer mesh, in our DFT code, 5 runs (241 atoms): 244 to 280 s each on 16 vCPUs (AMD EPYC).", "relaxations in r²SCAN and then in HSE06, in our DFT code (91 atoms): 93 s on 16 vCPUs (AMD EPYC).", "elastic bands in r²SCAN and then in HSE06, with their ends' relaxations, in our DFT code, 4 runs (91 atoms): 280 to 500 s each on 16 vCPUs (AMD EPYC).", "HSE06 single point, in our DFT code (91 atoms): 57 s on 16 vCPUs (AMD EPYC).", "r²SCAN single points that test a closed shell against spin-polarised states, in our DFT code, 3 runs (91 to 241 atoms): 34 to 269 s each on 16 vCPUs (AMD EPYC)."]}